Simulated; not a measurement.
{"formula": "Ta2VB6", "space_group": "P6/mmm", "property": "relaxed structure and formation energy", "method": {"name": "r²SCAN", "program": "dft", "known_error": "On magnetic metals in our tests, it missed measured formation enthalpies by 0.08 eV per atom and volumes by 2% on average. Its competing phases and elements may have used one too. Put on one zero, their energies agreed within 0.13 meV per atom in nine of ten, but about one magnetic run in fifty ended in another state."}, "notes": ["A learned potential took the relaxation's first steps, and DFT finished it. No distortion of lower symmetry was looked for, except any that an order of spins or orbitals brings, so the crystal may be unstable against one.", "The values with spin–orbit coupling rest on a further run, with no atom moved and the spins started along c. All the others leave it out.", "The hull is built from a list of measured and predicted phases of these elements, in the same method. Most of those were relaxed by a learned potential and then loosely by DFT, which in a few left the potential's cell as it was.", "In our tests the cohesive energies of 22 transition metals missed by 0.4 eV per atom on average, and a compound carries its elements' errors in proportion.", "The states at the Fermi level are averaged over about 0.1 eV.", "A label such as B1 counts that element's sites, in the structure's order.", "The formation energy is relative to bcc Ta, bcc V and α-rhombohedral B."], "caution": "Some of these results are doubtful; see the notes after them.", "structure": {"cell": {"a": 3.06, "c": 9.638}, "sites": [["Ta", "2e", 0, 0, 0.3274], ["V", "1a", 0, 0, 0], ["B", "2d", "1/3", "2/3", 0.5], ["B", "4h", "1/3", "2/3", 0.1551]], "relaxed_in": "r²SCAN", "before_relaxation": {"source": "a calculated one, made by putting other elements into a structure from the Materials Project or the Crystallography Open Database and relaxing it with the learned potential PET-OMat", "space_group": "P6/mmm", "cell": {"a": 3.072, "c": 9.665}, "sites": [["Ta", "2e", 0, 0, 0.3252], ["V", "1a", 0, 0, 0], ["B", "2d", "1/3", "2/3", 0.5], ["B", "4h", "1/3", "2/3", 0.155]]}}, "values": {"formation_energy_eV_per_atom": -0.711, "energy_above_hull_meV_per_atom": 48, "cohesive_energy_eV_per_atom": 7.13, "band_gap_eV": 0.0, "states_at_fermi_level_per_eV_per_atom": 0.33, "unenhanced_sommerfeld_coefficient_mJ_per_K2_per_mol_of_atoms": 0.78, "density_g_per_cm3": 10.15, "volume_Å3_per_atom": 8.68, "magnetic_order": "antiferromagnetic", "kind_of_order_is_decided_in_this_method": false, "net_moment_μB_per_formula_unit": 0.0, "formation_energy_with_spin_orbit_eV_per_atom": -0.707, "band_gap_with_spin_orbit_eV": 0.0, "states_at_fermi_level_with_spin_orbit_per_eV_per_atom": 0.33, "dimensions_of_bonding": 3, "is_polar": false, "nearest_neighbours_Å": {"B–B": 1.77, "V–B": 2.31, "Ta–B": 2.42}, "neighbours": {"Ta": "12 B (6 at 2.42 and 6 at 2.43 Å), 7 Ta (6 at 3.06 and 1 at 3.33 Å) and 1 V at 3.16 Å", "V": "12 B at 2.31 Å, 6 V at 3.06 Å and 2 Ta at 3.16 Å", "B1": "3 B at 1.77 Å and 6 Ta at 2.43 Å", "B2": "3 B at 1.77 Å, 3 V at 2.31 Å and 3 Ta at 2.42 Å"}, "lowest_mixture_of_other_formulas": [{"formula": "Ta5B12", "space_group": "R-3m", "share_of_atoms": 0.708, "formation_energy_eV_per_atom": -0.711, "structure_is_from": "our own calculations"}, {"formula": "V3B4", "space_group": "P-4m2", "share_of_atoms": 0.259, "formation_energy_eV_per_atom": -0.882, "structure_is_from": "our own calculations"}, {"formula": "Ta3B4", "space_group": "Immm", "share_of_atoms": 0.032, "formation_energy_eV_per_atom": -0.827, "structure_is_from": "the Materials Project"}], "energy_above_that_mixture_meV_per_atom": 48}, "notes_on_the_results": {"notes": ["Another structure of this formula, one from Alexandria in space group P6/mmm too but with its atoms arranged differently, lies 5 meV per atom below the crystal. That structure has a formation energy of −0.716 eV per atom and 8.8 Å³ per atom, and is listed with 9 atoms in its primitive cell. On its own mesh of k-points, that structure's gap is zero in r²SCAN.", "The magnetic order is undecided, since the lowest states are too close to rank with confidence. Only some starts reach its moments, and DFT often gives such a metal moments that the real one lacks, so this one's may not be real."]}, "run_times": {"relaxation_and_ground_state": ["The learned potential PET-OMat, first guess at the structure, which DFT may not use (9 atoms): 7 s on 4 vCPUs (AMD EPYC).", "r²SCAN single point, 10 runs: from 8 s (9 atoms, 192 k-points, spin-polarised) to 23 s (18 atoms, 338 k-points, spin-polarised, light settings) on 4 vCPUs (AMD EPYC), summing to 1.8 min.", "r²SCAN single point, 3 runs (18 atoms, spin-polarised): from 14 s to 21 s (both of those: 392 k-points, light settings) on 16 vCPUs (AMD EPYC), summing to 53 s.", "r²SCAN relaxation, 2 runs (9 atoms, 576 k-points): 11 s (6 steps) and 14 s (9 steps) on 4 vCPUs (AMD EPYC).", "r²SCAN relaxation (18 atoms, 900 k-points, spin-polarised, 9 steps): 56 s on 16 vCPUs (AMD EPYC).", "r²SCAN single point with band energies (18 atoms, 900 k-points, bands at 286 k-points, spin-polarised): 35 s on 16 vCPUs (AMD EPYC).", "r²SCAN single point with density of states (18 atoms, 120 k-points, 960-point k-mesh for the density of states, spin-polarised): 14 s on 16 vCPUs (AMD EPYC).", "r²SCAN+SOC single point with density of states (18 atoms, 120 k-points, 960-point k-mesh for the density of states): 2.3 min on 16 vCPUs (AMD EPYC).", "Together these used 88 vCPU-minutes."]}}